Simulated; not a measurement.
{"formula": "FePO4", "space_group": "P3_121", "property": "Bader charges", "method": {"name": "r²SCAN+U (U = 2.5 eV on Fe), with Bader's analysis of the density", "program": "our DFT code", "known_error": "In our tests on over 100 crystals, our DFT code's and VASP's mean charges of an element differed by 0.01 e in the median, and by about 0.3 e at most, in perchlorates, where our DFT code's match a calculation with all the electrons."}, "notes": ["A Bader charge is not an oxidation state: in a salt it's usually smaller, and in an alloy it also counts how the atoms share the space.", "Our own script averages the atoms' charges, and gives any maximum of the density on a bond between two like atoms of a non-metal or metalloid to those atoms.", "The remaining notes are on the crystal's structure and ground state.", "A real form can lie above another if it is made at high pressure or temperature. DFT can also misrank two forms, as r²SCAN puts rutile above anatase, and hcp Co above bcc.", "In our tests on oxides, the gap in r²SCAN with a U missed measured ones by 0.5 eV on average, and was about as often too wide as too narrow.", "r²SCAN+U can choose the wrong magnetic order, or give one to a crystal that really has none."], "caution": "The crystal's structure or ground state is in some doubt; see the notes after the results.", "structure": {"cell": {"a": 5.044, "c": 11.308}, "sites": [["Fe", "3a", 0.4571, 0, "1/3"], ["P", "3b", 0.455, 0, "5/6"], ["O", "6c", 0.0969, 0.6799, 0.2708], ["O", "6c", 0.1444, 0.7348, 0.7931]], "relaxed_in": "r²SCAN+U (U = 2.5 eV on Fe)", "starting_structure": "a measured one from the Crystallography Open Database"}, "values": {"mean_charges_e": {"Fe": 1.98, "P": 3.9, "O": -1.47}, "mean_basin_volumes_Å3": {"Fe": 9.8, "P": 2.8, "O": 17.6}}, "ground_state": {"method": "r²SCAN+U", "program": "our DFT code", "energy_above_hull_meV_per_atom": 16, "magnetic_order": "antiferromagnetic"}, "notes_on_the_results": {"notes": ["The remaining notes are on the crystal's structure and ground state.", "The crystal lies 16 meV per atom above another structure of this formula, one from the Materials Project in space group P-1."]}, "run_times": {"this_property": ["Our DFT code, r²SCAN+U single point with Bader charges (36 atoms, 128 k-points, spin-polarised): 47 s on 16 vCPUs (AMD EPYC)."]}}